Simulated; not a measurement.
{"film": "amorphous In–Ga oxide (In:Ga = 1:2)", "defect": "one added F", "method": "Plane-wave PAW DFT in our DFT code, at the one k-point (¼, ¼, ¼) and at the film's own fixed lattice. r²SCAN found the structures, with the middle of a smooth cutoff at 330 eV in the searches and then at 540 eV. HSE06, DD-PBE0 and HISS are single points at those structures, at 510 eV. DD-PBE0 has 1/ε∞ = 0.284 of exact exchange, by the film's calculated ε∞, and HISS is a double range-separated hybrid. An even number of electrons was relaxed without spin, and then tested for a lower magnetic state in r²SCAN, but not in the hybrids. \"HSE06, relaxed\" is no single point, but has each structure converged again in HSE06. At each charge DFT relaxed starting structures about the site. Where a first round of those gave a form of the wanted sort, with an even number of electrons, a learned potential proposed more. The lowest form of that sort was taken, which needn't be the lowest in the cell. Where hops were searched, it then settled, step by step, into any lower minimum that it reaches with its charge kept, either over less than 0.2 eV or, if that minimum is no hop away, by a way no higher than its lowest hop. The film wasn't annealed about it. Only the ion F⁻ was searched, between the film's atoms or in the place of an O that it pushes out. The first starts lay within about 3.5 Å of the chosen O, and were followed wherever they relaxed to. A formation energy has the Fermi level at the same method's conduction edge, counts F from ½F₂ at rest, and has Kumagai and Oba's correction for a charge's images. A site that has no such form, as one that traps nothing, has no value. Two sites that lead to one form count once. Each quantity is over the sites that have it in all the methods shown, if there are at least four, and a method that lacks over a fifth of its sites isn't shown. Any groups are by the metals about the defect's anion, or for a level or a filling about the O that was taken out.", "film's_making": "The film is modelled by 8 cubic, periodic and stoichiometric cells of 180 atoms, with no surface and no hydrogen of their own. A learned potential cooled each from a melt, at 10 K/ps from 1,900 to 700 K, at no pressure. r²SCAN relaxed the cells to zero pressure, though a cube keeps a shear stress of about 1 GPa, and aged them: it put a vacancy (neutral, and +2) or a proton at each O, or a hydride beside each metal atom, relaxed, undid that and relaxed again, and kept any form that was over 0.04 eV lower with no O–O or metal–metal bond. A wider search can still find lower ones. A sputtered or ALD film isn't made so, and its structure may differ.", "known_errors": {"levels": "At 30 sites of ten such defects in three compositions, r²SCAN's search was repeated with up to twice the starts and other random shakes. Of their 55 forms, 51 kept their energy within 0.05 eV. The other four differed by 0.3 to 0.5 eV (20 to 35% of r²SCAN's mean gap), two each way, so a search can miss a lower form. In cells four times as large, relaxed again in r²SCAN at the lower cutoff and with no new search, 55 formation energies moved by 0.13 eV, and 39 levels by 0.12 (root mean squares; both about 9% of that gap). Those of charged added O, of two holes and of two trapped electrons moved by up to 0.5. At the same structures, 16 r²SCAN levels differed in VASP by 0.04 eV, and 47 formation energies by 0.08 (root mean squares; 3 and 6% of that gap)."}, "lab_check": {"levels": "No energy or level of this defect in an amorphous film was compared with a measurement, so those and their trends with composition are unchecked. In crystals, the enthalpies of making ZnF₂ and GaF₃ from their metals' oxides and F₂, with O₂ given off, were compared with measured ones, at 298 K and with r²SCAN's harmonic modes. HSE06's were 2.5% off (0.05 eV for each F; a root mean square), within our bar of 0.2 eV, r²SCAN's and DD-PBE0's 3%, and HISS's 6%. HSE06's gap of amorphous InGaZnO₄ is 21% under measured ones, and DD-PBE0's and HISS's are 8 to 9% over."}, "density_g/cm³": 5.82, "sites": "16 in 8 cells, each an O that was chosen at random, apart from its cell's others", "of_which_had_their_hops_searched,_and_so_could_settle_lower": 15, "mean_gap_eV": {"r²SCAN": 1.85, "HSE06": 2.92, "DD-PBE0": 3.95, "HISS": 3.9, "HSE06, relaxed": 2.97}, "the formation energy at charge −1, in eV": {"sites": 15, "mean": {"r²SCAN": -3.24, "HSE06": -3.19, "DD-PBE0": -3.68, "HISS": -3.84, "HSE06, relaxed": -3.21}, "standard_deviation": {"r²SCAN": 0.24, "HSE06": 0.25, "DD-PBE0": 0.25, "HISS": 0.26, "HSE06, relaxed": 0.25}, "least": {"r²SCAN": -3.62, "HSE06": -3.63, "DD-PBE0": -4.13, "HISS": -4.33, "HSE06, relaxed": -3.66}, "most": {"r²SCAN": -2.86, "HSE06": -2.78, "DD-PBE0": -3.3, "HISS": -3.48, "HSE06, relaxed": -2.81}, "HSE06's_mean_by_the_metals": {"In2Ga": "-3.15 at 4 sites", "InGa": "-3.29 at 5 sites"}}}